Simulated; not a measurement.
{"material": "amorphous Sr₀.₆Mg₀.₄O₁ on 4H-SiC", "family": "amorphous insulators on GaN and silicon carbide", "design": {"channel": "4H-SiC", "host": "Sr", "guest": "Mg", "share": 0.4, "nitrogen": 0}, "what": "one cell of amorphous Sr₀.₆Mg₀.₄O₁", "formula": "Mg22Sr33O55", "method": "Quenched from the melt with the learned potential PET-MAD, which also gave the vibrations, and relaxed with its cell in r²SCAN (our DFT code). The gap with vibrations is from one snapshot, so its difference from the gap at rest is noisy. A gap is at Γ. It passes over one filled level for every 20 anions, and up to as many empty ones that are spread over fewer than ten atoms. The optical permittivity is from r²SCAN in VASP.", "check_against_measurements": {"summary": "Barriers for holes were compared with 18 photoemission values from three groups, mostly of simple oxides on GaN. A change of insulator within one group's values was 0.63 eV off, against 1.03 eV for predicting no change, but among the metal oxides alone it was hardly better than predicting no change. Barriers for electrons failed the same check (1.6 eV off, no better than no change), and oxynitrides, the interface's own dipole and the other properties are unchecked.", "properties": {"barrier for holes": {"bar": "missed, with an error in a change of 0.63 eV, where 0.5 was allowed and predicting no change gives 1.03", "least_change_taken_as_resolved": "0.65 eV"}}, "failed": {"barrier for electrons": "an error in a change of 1.63 eV, against a bar of 0.50 and 1.60 for predicting no change"}}, "known_limit": "Against 12 measured cases on GaN and SiC, ten of this method's conduction edges were within about 0.8 eV, as often high as low. MgO's was about 3 eV too low, and that of an oxide of Al and Ti 1.5 eV too high. So a change in the barrier for electrons between insulators was no better than predicting none.", "caveats": ["By our own rule, a cell is partly crystallised if its cations' strongest Bragg peak is over half a perfect crystal's. Glassy ones have 0.15 to 0.4 of it, and some lie between.", "The hybrid's gaps of these glasses can miss those of real films by about 2 eV either way. Silica's is 9.9 eV against a measured 8.9 (Afanas'ev and Stesmans, 2000), and MgO's barriers on GaN are 2.3 eV for holes and 0.1 for electrons, against a measured 1.2 and 2.8 (Supardan and colleagues, 2019)."], "quench_ps": 14.1, "partly_crystallised": false, "density_g_cm3": 3.876, "optical_permittivity_zz": 3.161, "gap_ev": {"r2scan": 2.873, "hse06": 3.802, "dielectric_dependent_pbe0": 5.094, "dielectric_dependent_pbe0_with_vibrations": 5.009}, "cations": {"Mg": {"anions_around": 4.091, "median_bond_angstrom": 1.976}, "Sr": {"anions_around": 5.606, "median_bond_angstrom": 2.547}}, "largest_force_left_ev_angstrom": 0.05, "structure_from_learned_potential": {"lattice_angstrom": [[12.252, 0.0, 0.0], [0.0, 12.252, 0.0], [0.0, 0.0, 12.252]], "sites_fractional": [["Mg", 0.2081, 0.5318, 0.7292], ["O", 0.4945, 0.037, 0.5195], ["Sr", 0.6499, 0.4157, 0.4293], ["Mg", 0.337, 0.2608, 0.2637], ["O", 0.274, 0.1145, 0.2505], ["O", 0.0018, 0.4379, 0.0544], ["O", 0.4475, 0.9951, 0.7953], ["Sr", 0.178, 0.4249, 0.9593], ["Sr", 0.2687, 0.8913, 0.7577], ["O", 0.2784, 0.3482, 0.1322], ["Sr", 0.9078, 0.8687, 0.7701], ["O", 0.5033, 0.2727, 0.8521], ["O", 0.0015, 0.5971, 0.5035], ["O", 0.8783, 0.7095, 0.6499], ["Sr", 0.2038, 0.9326, 0.2997], ["Mg", 0.0432, 0.6562, 0.6619], ["Sr", 0.9195, 0.9783, 0.1121], ["O", 0.332, 0.7751, 0.8943], ["Mg", 0.9543, 0.7949, 0.5235], ["Sr", 0.7792, 0.1049, 0.8913], ["O", 0.5391, 0.8099, 0.6529], ["Mg", 0.4656, 0.8812, 0.5311], ["Mg", 0.5813, 0.9045, 0.7723], ["O", 0.3125, 0.5195, 0.8462], ["Sr", 0.5962, 0.6383, 0.9771], ["O", 0.3042, 0.908, 0.5582], ["O", 0.1189, 0.2586, 0.8587], ["O", 0.3047, 0.8264, 0.1668], ["O", 0.6919, 0.6046, 0.5244], ["Sr", 0.13, 0.1938, 0.3593], ["Sr", 0.176, 0.1175, 0.0621], ["O", 0.7258, 0.3023, 0.2901], ["O", 0.2253, 0.6568, 0.6318], ["O", 0.7287, 0.9974, 0.0492], ["Mg", 0.5428, 0.6406, 0.4604], ["Mg", 0.6759, 0.9351, 0.1886], ["O", 0.015, 0.3445, 0.3462], ["Sr", 0.6765, 0.1731, 0.153], ["O", 0.7624, 0.5369, 0.9928], ["O", 0.3018, 0.3434, 0.3938], ["O", 0.5632, 0.5651, 0.3206], ["Sr", 0.4252, 0.676, 0.731], ["Mg", 0.8737, 0.9551, 0.387], ["O", 0.7451, 0.1753, 0.5519], ["O", 0.8963, 0.8153, 0.9649], ["Mg", 0.7724, 0.3155, 0.6281], ["Mg", 0.9465, 0.4678, 0.4122], ["Sr", 0.5945, 0.1016, 0.3788], ["Sr", 0.9427, 0.6078, 0.9528], ["O", 0.4865, 0.2226, 0.2215], ["Mg", 0.818, 0.0595, 0.6347], ["O", 0.1023, 0.9559, 0.1427], ["O", 0.7438, 0.2736, 0.0111], ["Sr", 0.4304, 0.3962, 0.7198], ["Mg", 0.3159, 0.6327, 0.959], ["Mg", 0.4132, 0.0797, 0.1798], ["O", 0.4625, 0.5539, 0.5671], ["Mg", 0.1933, 0.7921, 0.554], ["O", 0.5277, 0.9798, 0.2128], ["O", 0.0959, 0.8297, 0.4378], ["Sr", 0.7419, 0.673, 0.2931], ["Sr", 0.0327, 0.353, 0.6925], ["O", 0.1797, 0.0108, 0.8796], ["O", 0.1719, 0.6341, 0.0407], ["O", 0.5663, 0.5527, 0.7968], ["O", 0.8659, 0.793, 0.3808], ["O", 0.897, 0.5512, 0.2833], ["O", 0.7112, 0.9942, 0.7355], ["O", 0.5437, 0.7928, 0.4206], ["O", 0.9513, 0.0691, 0.7292], ["O", 0.673, 0.7825, 0.1414], ["Sr", 0.7095, 0.8084, 0.5587], ["Sr", 0.8154, 0.4266, 0.1486], ["O", 0.6261, 0.3756, 0.6381], ["Sr", 0.1132, 0.449, 0.213], ["Sr", 0.4865, 0.7796, 0.2341], ["Sr", 0.408, 0.487, 0.2376], ["O", 0.763, 0.025, 0.291], ["O", 0.202, 0.1426, 0.5277], ["Sr", 0.9317, 0.2991, 0.9448], ["Sr", 0.0648, 0.0092, 0.5659], ["O", 0.3839, 0.2106, 0.6399], ["O", 0.2355, 0.5924, 0.2923], ["O", 0.8425, 0.3118, 0.7692], ["Sr", 0.0319, 0.6912, 0.3217], ["O", 0.992, 0.0632, 0.383], ["Sr", 0.5667, 0.1491, 0.6752], ["Sr", 0.1597, 0.8375, 0.0059], ["Mg", 0.2776, 0.2822, 0.5465], ["Mg", 0.608, 0.5345, 0.6456], ["O", 0.2232, 0.4058, 0.6313], ["O", 0.87, 0.9357, 0.5498], ["Sr", 0.4496, 0.2863, 0.0335], ["O", 0.4115, 0.615, 0.0913], ["Mg", 0.8455, 0.5773, 0.5665], ["O", 0.6103, 0.8215, 0.9054], ["Mg", 0.27, 0.6734, 0.1614], ["Mg", 0.7369, 0.8422, 0.9985], ["Sr", 0.6806, 0.3938, 0.8612], ["Mg", 0.3443, 0.0717, 0.5578], ["O", 0.8493, 0.415, 0.5278], ["O", 0.0746, 0.8231, 0.6641], ["O", 0.9646, 0.1102, 0.9797], ["O", 0.3762, 0.1067, 0.0269], ["Mg", 0.0544, 0.1051, 0.8456], ["Sr", 0.3339, 0.1497, 0.8288], ["O", 0.0547, 0.5381, 0.776], ["Sr", 0.4501, 0.9182, 0.9823], ["Sr", 0.2725, 0.5292, 0.4825], ["Sr", 0.8624, 0.2167, 0.3928]]}, "structure_after_r2scan": {"lattice_angstrom": [[12.043, -0.004, -0.13], [-0.004, 12.479, 0.027], [-0.13, 0.027, 12.278]], "sites_fractional": [["Mg", 0.2091, 0.5325, 0.7296], ["O", 0.4932, 0.0361, 0.5184], ["Sr", 0.6534, 0.4142, 0.4262], ["Mg", 0.3432, 0.2595, 0.2663], ["O", 0.2772, 0.1162, 0.2511], ["O", 0.0079, 0.4347, 0.0587], ["O", 0.4534, 0.001, 0.795], ["Sr", 0.1848, 0.4262, 0.9612], ["Sr", 0.2742, 0.8967, 0.7618], ["O", 0.2867, 0.3465, 0.1321], ["Sr", 0.9083, 0.8702, 0.7701], ["O", 0.5051, 0.2763, 0.8531], ["O", 0.0073, 0.588, 0.506], ["O", 0.8796, 0.7098, 0.6451], ["Sr", 0.1975, 0.9357, 0.3023], ["Mg", 0.0445, 0.6571, 0.6627], ["Sr", 0.9202, 0.9832, 0.1112], ["O", 0.3397, 0.7814, 0.8985], ["Mg", 0.953, 0.7984, 0.5246], ["Sr", 0.7735, 0.1095, 0.8913], ["O", 0.5359, 0.8131, 0.6507], ["Mg", 0.4602, 0.8825, 0.5283], ["Mg", 0.5839, 0.9053, 0.7679], ["O", 0.3162, 0.5254, 0.8476], ["Sr", 0.5969, 0.6401, 0.9732], ["O", 0.2981, 0.9145, 0.5603], ["O", 0.1212, 0.2599, 0.8626], ["O", 0.285, 0.8164, 0.1802], ["O", 0.6913, 0.6027, 0.5228], ["Sr", 0.1302, 0.1883, 0.3559], ["Sr", 0.1797, 0.1248, 0.0581], ["O", 0.7329, 0.3005, 0.291], ["O", 0.2255, 0.6579, 0.6341], ["O", 0.7226, 0.9967, 0.0459], ["Mg", 0.5388, 0.6377, 0.4568], ["Mg", 0.6726, 0.9334, 0.1862], ["O", 0.0132, 0.3383, 0.3519], ["Sr", 0.6832, 0.1715, 0.157], ["O", 0.7637, 0.5364, 0.9963], ["O", 0.2975, 0.343, 0.3913], ["O", 0.5635, 0.5622, 0.3197], ["Sr", 0.4277, 0.6763, 0.7298], ["Mg", 0.872, 0.9505, 0.3844], ["O", 0.7434, 0.175, 0.5521], ["O", 0.9027, 0.8198, 0.9688], ["Mg", 0.7699, 0.3136, 0.629], ["Mg", 0.9474, 0.4619, 0.4163], ["Sr", 0.5958, 0.101, 0.3812], ["Sr", 0.954, 0.6086, 0.9586], ["O", 0.4939, 0.2168, 0.2272], ["Mg", 0.8172, 0.0576, 0.6336], ["O", 0.1059, 0.9702, 0.1383], ["O", 0.7405, 0.2757, 0.0137], ["Sr", 0.4305, 0.3967, 0.7192], ["Mg", 0.312, 0.6403, 0.9569], ["Mg", 0.4148, 0.081, 0.179], ["O", 0.4579, 0.556, 0.5653], ["Mg", 0.1933, 0.7933, 0.5577], ["O", 0.5207, 0.9718, 0.2065], ["O", 0.0938, 0.8258, 0.4384], ["Sr", 0.7385, 0.6704, 0.2883], ["Sr", 0.03, 0.3566, 0.6923], ["O", 0.1825, 0.0152, 0.8792], ["O", 0.1626, 0.6408, 0.0297], ["O", 0.5713, 0.5524, 0.7926], ["O", 0.8611, 0.7902, 0.3811], ["O", 0.8931, 0.5461, 0.2891], ["O", 0.7135, 0.9963, 0.7371], ["O", 0.5332, 0.7887, 0.4192], ["O", 0.9558, 0.0675, 0.7241], ["O", 0.671, 0.7838, 0.1375], ["Sr", 0.7068, 0.8033, 0.5543], ["Sr", 0.8185, 0.4255, 0.1503], ["O", 0.6231, 0.3758, 0.6342], ["Sr", 0.1177, 0.4341, 0.2217], ["Sr", 0.4766, 0.7792, 0.2305], ["Sr", 0.4039, 0.4886, 0.2371], ["O", 0.7607, 0.0233, 0.289], ["O", 0.1979, 0.1458, 0.5275], ["Sr", 0.9333, 0.2999, 0.9467], ["Sr", 0.0669, 0.0078, 0.5661], ["O", 0.3831, 0.211, 0.6394], ["O", 0.2264, 0.5843, 0.2894], ["O", 0.8402, 0.3063, 0.7718], ["Sr", 0.0311, 0.6843, 0.3273], ["O", 0.994, 0.0559, 0.3782], ["Sr", 0.5663, 0.1483, 0.6755], ["Sr", 0.1602, 0.8459, 0.0094], ["Mg", 0.2749, 0.2843, 0.5453], ["Mg", 0.6078, 0.5319, 0.6413], ["O", 0.2238, 0.4066, 0.6328], ["O", 0.8664, 0.936, 0.5471], ["Sr", 0.4625, 0.2859, 0.0363], ["O", 0.4032, 0.617, 0.0938], ["Mg", 0.8483, 0.5769, 0.5653], ["O", 0.616, 0.8186, 0.8984], ["Mg", 0.2562, 0.6677, 0.1597], ["Mg", 0.7403, 0.8429, 0.9973], ["Sr", 0.682, 0.3964, 0.8614], ["Mg", 0.3424, 0.0743, 0.557], ["O", 0.8512, 0.4134, 0.5341], ["O", 0.0749, 0.8239, 0.6654], ["O", 0.9616, 0.1135, 0.9773], ["O", 0.3836, 0.1113, 0.0256], ["Mg", 0.0542, 0.1079, 0.8443], ["Sr", 0.3359, 0.1536, 0.8291], ["O", 0.0541, 0.5374, 0.7765], ["Sr", 0.4665, 0.9267, 0.9803], ["Sr", 0.2646, 0.5301, 0.484], ["Sr", 0.865, 0.211, 0.3979]]}, "run_times": ["r²SCAN and HSE06 on the channel's crystal in our DFT code (8 atoms): 8 s on 16 vCPUs (Intel Xeon).", "melt, quench and vibrations of the glass with PET-MAD, 6 runs (110 atoms): 2,054 to 2,183 s each on 4 vCPUs (AMD EPYC).", "r²SCAN relaxation of the glass in our DFT code, 6 runs (110 atoms): 175 to 475 s each on 16 vCPUs (Intel Xeon).", "levels of the glass in our DFT code, once with HSE06 and twice with dielectric-dependent PBE0, 6 runs (110 atoms): 543 to 768 s each on 16 vCPUs (Intel Xeon).", "melt and quench of the insulator on the channel with PET-MAD, 10 runs (284 atoms): 494 to 1,545 s each on 16 vCPUs (AMD EPYC, Intel Xeon).", "r²SCAN relaxation of the stack in our DFT code, 10 runs (380 atoms): 333 to 2,062 s each on 16 vCPUs (Intel Xeon)."]}